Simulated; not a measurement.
{"formula": "La4PdSn3", "space_group": "Pmm2", "property": "relaxed structure and formation energy", "method": {"name": "r²SCAN", "program": "dft", "known_error": "On alloys and other crystals with few anions or none in our tests, it missed measured formation enthalpies by 0.05 eV per atom and volumes by 1.5% on average. Its competing phases and elements may have used any of our builds. Put on one zero, their energies agreed within 0.13 meV per atom in nine of ten, but about one magnetic run in fifty ended in another state."}, "notes": ["A learned potential took the relaxation's first steps, and DFT finished it. No distortion of lower symmetry was looked for, except any that an order of spins or orbitals brings, so the crystal may be unstable against one.", "The values with spin–orbit coupling rest on a further run, with no atom moved and the spins started along c. All the others leave it out.", "The hull is built from a list of measured and predicted phases of these elements, in the same method. Most of those were relaxed by a learned potential and then loosely by DFT, which in a few left the potential's cell as it was.", "In our tests the cohesive energies of 22 transition metals missed by 0.4 eV per atom on average, and a compound carries its elements' errors in proportion.", "The states at the Fermi level are averaged over about 0.1 eV.", "A label such as La1 counts that element's sites, in the structure's order.", "The formation energy is relative to double hcp La, fcc Pd (ferromagnetic in r²SCAN, unlike the real metal; the moments lower that metal by about 10 meV per Pd atom) and grey Sn.", "Our list of phases has no other structure of this formula, so none was compared.", "r²SCAN puts grey tin, the reference for Sn, about 0.1 eV per atom too far below white tin, the metal (against the real difference in Mehl et al., arXiv:2010.07168). So a metal's formation energy can be about 0.1 eV too high for each Sn atom, as our fit to measured intermetallics also finds, with a wide scatter. That changes its energy above the hull only where elemental Sn is a competing phase."], "caution": "Some of these results are doubtful; see the notes after them.", "structure": {"cell": {"a": 4.563, "b": 4.6, "c": 11.78}, "sites": [["La", "1a", 0, 0, 0], ["La", "1b", 0, 0.5, 0.4718], ["La", "1c", 0.5, 0, 0.7065], ["La", "1d", 0.5, 0.5, 0.2139], ["Pd", "1a", 0, 0, 0.2681], ["Sn", "1b", 0, 0.5, 0.7606], ["Sn", "1c", 0.5, 0, 0.4227], ["Sn", "1d", 0.5, 0.5, 0.9335]], "relaxed_in": "r²SCAN", "before_relaxation": {"source": "a calculated one from the Alexandria database", "space_group": "Pmm2", "cell": {"a": 4.562, "b": 4.597, "c": 11.758}, "sites": [["La", "1a", 0, 0, 0], ["La", "1b", 0, 0.5, 0.4706], ["La", "1c", 0.5, 0, 0.7059], ["La", "1d", 0.5, 0.5, 0.2131], ["Pd", "1a", 0, 0, 0.2677], ["Sn", "1b", 0, 0.5, 0.7587], ["Sn", "1c", 0.5, 0, 0.423], ["Sn", "1d", 0.5, 0.5, 0.9329]]}}, "values": {"formation_energy_eV_per_atom": -0.854, "energy_above_hull_meV_per_atom": 91, "cohesive_energy_eV_per_atom": 4.55, "band_gap_eV": 0.0, "states_at_fermi_level_per_eV_per_atom": 0.62, "unenhanced_sommerfeld_coefficient_mJ_per_K2_per_mol_of_atoms": 1.47, "density_g_per_cm3": 6.84, "volume_Å3_per_atom": 30.91, "magnetic_order": "ferrimagnetic", "kind_of_order_is_decided_in_this_method": false, "net_moment_μB_per_formula_unit": 0.09, "formation_energy_with_spin_orbit_eV_per_atom": -0.857, "band_gap_with_spin_orbit_eV": 0.0, "states_at_fermi_level_with_spin_orbit_per_eV_per_atom": 0.63, "dimensions_of_bonding": 3, "is_polar": true, "nearest_neighbours_Å": {"Pd–Sn": 2.92, "Sn–Sn": 3.06, "La–Pd": 3.16, "La–Sn": 3.29}, "neighbours": {"La1": "1 Pd at 3.16 Å, 6 Sn (4 at 3.33 and 2 at 3.64 Å) and 6 La (4 at 4.10 and 2 at 4.14 Å)", "La2": "5 Sn (4 at 3.29 and 1 at 3.40 Å), 2 Pd at 3.32 Å and 2 La at 3.80 Å", "La3": "7 Sn (4 at 3.30, 1 at 3.34 and 2 at 3.53 Å)", "La4": "4 Pd at 3.30 Å, 3 Sn (1 at 3.30 and 2 at 3.37 Å) and 6 La (2 at 3.80 and 4 at 4.10 Å)", "Pd": "2 Sn at 2.92 Å and 7 La (1 at 3.16, 4 at 3.30 and 2 at 3.32 Å)", "Sn1 and Sn3": "2 Sn at 3.06 Å and 7 La at 3.30 to 3.64 Å", "Sn2": "2 Pd at 2.92 Å (103° apart) and 7 La (4 at 3.29, 1 at 3.34 and 2 at 3.37 Å)"}, "lowest_mixture_of_other_formulas": [{"formula": "La4Sn3", "space_group": "I-43d", "share_of_atoms": 0.438, "formation_energy_eV_per_atom": -0.931, "structure_is_by_analogy": true}, {"formula": "La3PdSn2", "space_group": "Pnma", "share_of_atoms": 0.375, "formation_energy_eV_per_atom": -0.939, "structure_is_from": "Alexandria"}, {"formula": "LaPdSn", "space_group": "P-62m", "share_of_atoms": 0.188, "formation_energy_eV_per_atom": -0.985, "structure_is_from": "the Materials Project"}], "energy_above_that_mixture_meV_per_atom": 91}, "notes_on_the_results": {"notes": ["The magnetic order is undecided, since the lowest states are too close to rank with confidence. DFT often gives a metal weak moments that the real one lacks, so this one's may not be real."]}, "run_times": {"relaxation_and_ground_state": ["The learned potential PET-MAD, first guess at the structure, which DFT may not use (8 atoms): 12 s on 4 vCPUs (AMD EPYC).", "r²SCAN single point, 11 runs (8 atoms): from 17 s (128 k-points, light settings) to 64 s (128 k-points, spin-polarised, light settings) on 4 vCPUs (AMD EPYC), summing to 8.6 min.", "r²SCAN single point (8 atoms, 384 k-points, spin-polarised): 45 s on 16 vCPUs (AMD EPYC).", "r²SCAN relaxation, 5 runs (8 atoms): from 16 s (168 k-points, 5 steps) to 76 s (384 k-points, spin-polarised, 5 steps) on 16 vCPUs (AMD EPYC), summing to 3.3 min.", "r²SCAN single point with band energies (8 atoms, 384 k-points, bands at 158 k-points, spin-polarised): 52 s on 16 vCPUs (AMD EPYC).", "r²SCAN single point with density of states (8 atoms, 96 k-points, 768-point k-mesh for the density of states, spin-polarised): 39 s on 16 vCPUs (AMD EPYC).", "r²SCAN+SOC single point with density of states (8 atoms, 96 k-points, 768-point k-mesh for the density of states): 97 s on 16 vCPUs (AMD EPYC).", "Together these used 2.5 vCPU-hours."]}}